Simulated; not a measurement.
{"formula": "Rb3La3PuO8", "space_group": "R-3m", "property": "band gap", "method": {"name": "HSE06, without phonons or spin–orbit coupling", "program": "dft", "known_error": "We have no test on such magnets, and in our tests on four magnetic dioxides of actinides HSE06 missed the measured gap by 0.3 eV on average."}, "notes": ["The least direct gap is taken within one spin.", "Spin–orbit coupling, which is left out, splits a partly filled f shell, and may change this gap markedly.", "Coordinates of k are in the reciprocal axes of the conventional cell.", "The remaining notes are on the crystal's structure and ground state.", "A partly filled 5f shell has several states in r²SCAN, and a calculation can end in one that is up to 0.1 eV per atom above the lowest, with another gap and another ranking of the magnetic orders.", "r²SCAN puts the filled 5f levels of plutonium too high and the empty ones too low, so the real gap may be much wider than r²SCAN's, as it was by 1.5 to 2 eV in our tests of three dioxides.", "r²SCAN can choose the wrong magnetic order, or give one to a crystal that really has none."], "caution": "The crystal's structure or ground state is in some doubt; see the notes after the results.", "values": {"band_gap_eV": 3.12, "gap_type": "indirect", "valence_top_at": "Γ", "conduction_bottom_at": "zone-boundary point k = (0.5, 0, 0.5)", "least_direct_gap_eV": 3.35, "least_direct_gap_at": "zone-boundary point k = (0.5, 0, 0.5)", "band_gap_with_spin_orbit_eV": null}, "structure": {"cell": {"a": 7.365, "c": 19.737}, "sites": [["Rb", "9d", 0.5, 0, 0.5], ["La", "9e", 0.5, 0, 0], ["Pu", "3a", 0, 0, 0], ["O", "6c", 0, 0, 0.2739], ["O", "18h", 0.1544, 0.8456, 0.0561]], "relaxed_in": "r²SCAN", "starting_structure": "a calculated one from the Alexandria database"}, "ground_state": {"method": "r²SCAN", "program": "dft", "energy_above_hull_meV_per_atom": 24, "band_gap_eV": 1.27, "band_gap_with_spin_orbit_eV": 1.03, "magnetic_order": "ferromagnetic", "kind_of_order_is_decided_in_this_method": false}, "notes_on_the_results": {"notes": ["Both edges belong to the majority spin.", "HSE06 with spin–orbit coupling isn't set up here for magnets. The change that the coupling makes in r²SCAN would leave a gap of 2.88 eV, but what it does to this partly filled shell there needn't hold in HSE06.", "The remaining notes are on the crystal's structure and ground state.", "The ground state's moments on plutonium are the spins alone, without the orbital moments that spin–orbit coupling brings. The real moments on plutonium, and their order, may be quite different, or they may vanish.", "The magnetic order is undecided, since the lowest states are too close to rank with confidence.", "The gap depends on the order: in r²SCAN and on the same k-points, another state, with opposed spins and no net moment, has a gap that is 0.09 eV wider.", "A distortion to a lower symmetry shifts atoms by up to 0.01 Å, which is averaged out in the structure that is given.", "A run with spin–orbit coupling can settle in several states, so it was started both afresh and from the saved density of a run without the coupling. The start from the density gives the values with the coupling, since it ended 58 meV per Pu atom below the fresh start, which had a gap of 1.34 eV. These starts can't rule out a still lower state. Each run that read the density was on the DFT code, and its time includes a repeat of the run that saved it."]}, "run_times": {"this_property": ["HSE06 single point with band energies, 2 runs (15 atoms, 3×3×3 k-mesh, bands at 5 k-points, spin-polarised): 5.3 to 7.5 min each on 16 vCPUs (Intel Xeon).", "PBEsol+U single point, 2 runs (15 atoms, 2×2×2 k-mesh, spin-polarised): 24 to 26 s each on 4 vCPUs (Intel Xeon).", "PBEsol+U search for the lowest filling of the orbitals (15 atoms, 2×2×2 k-mesh, spin-polarised, light settings): 72 s on 4 vCPUs (Intel Xeon).", "Together these used 3.6 vCPU-hours."]}}